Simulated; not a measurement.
{"material": "amorphous SiO₂/largely crystalline HfO₂ with an oxide layer of 75% Sm and 25% Ti", "family": "dipole layers between amorphous silica and largely crystalline hafnia", "design": {"dopant": "Ti", "codopant": "Sm", "share": 75}, "added_cations_1e14_per_cm2": {"Sm": 5.44, "Ti": 1.81}, "method": "Learned potentials made this structure. NEP89 quenched the two films, and PET-MAD relaxed them, and then, with every mass set to 25 u, melted the middle of the stack at 5000 K, held it at 3200 K for 4.5 ps, cooled it to 1400 K in 9 ps and then to 100 K, and relaxed it. r²SCAN in our DFT code at 500 eV (PAW, Γ point, dipole correction) then relaxed it for up to 12 steps, towards 0.12 eV/Å. Atoms tagged 0 stayed where the potentials put them, and those tagged 2 moved as one body. The undoped stacks' and crystalline oxides' values were calculated beforehand in our DFT code, with the same PAW files. A threshold shift is the vacuum step of a blank, which is the same stack with a layer of HfO₂, less this stack's. The learned potential is poor for open 4f shells, so it melted Y in place of Sm, and only the DFT relaxation tells the two apart. There Sm is trivalent, with its 4f electrons held in the core, so their levels are left out of the gap.", "check_against_measurements": "This method missed its check: for six elements, differences between mean shifts were 0.32 V off, where 0.25 was allowed and predicting no change gives 0.44. That supports a large change's direction, and not its size. The other quantities are unchecked. No measured shift was compared for Sm. Measured with Ti alone, in other stacks: about +0.25 V for 1 nm of its oxide (Maeng et al., Applied Physics Letters 96, 082905, 2010).", "limits": "There is no silicon channel, gate metal or fixed charge, and the layer was put at the interface by hand. The potentials have no explicit long-range electrostatics. PET-MAD's energies favour large dipoles more than r²SCAN's do, so it probably exaggerates differences between layers. The slab's free faces can set its gap. The melt's height is fixed by an assumed volume for each oxide, which the added thickness mostly repeats.", "note": "This is one small glass. Its step scatters from glass to glass by 0.6 to 1.2 V, depending on the layer, so only the mean of many is a prediction. A state's shares are as our DFT code divides it among the atoms, and another division would give other shares.", "caution": "Some of these results are doubtful; see the notes after them.", "zero_of_the_shifts": "The blank only adds HfO₂ to HfO₂, which should shift nothing, yet its vacuum step lies 0.26 ± 0.05 V from that of the stack with no layer, for an unknown cause. So the zero of these shifts is unsure by about that much, and those from the blank were mostly more negative than the measured ones.", "threshold_shift_of_all_cells_V": {"mean": -0.375, "standard_error": 0.073, "cells": 128, "mean_from_the_stack_with_no_layer": -0.11}, "r2SCAN": {"vacuum_step_hafnia_less_silica_eV": -1.619, "slab_gap_eV": 3.44, "highest_filled_state_shares": {"Si": 0.03, "O": 0.95, "Hf": 0.0, "Sm": 0.01, "Ti": 0.0}, "lowest_empty_state_shares": {"Si": 0.01, "O": 0.21, "Hf": 0.02, "Sm": 0.01, "Ti": 0.75}, "threshold_shift_V": 0.003, "largest_force_left_eV_per_angstrom": 0.404, "dopants": {"Sm": {"effective_coordination_number": 4.57, "oxygen_bond_angstrom": 2.292, "share_of_its_oxygens_on_Si": 0.5, "share_of_its_oxygens_on_Hf": 0.55}, "Ti": {"effective_coordination_number": 3.96, "oxygen_bond_angstrom": 1.825, "share_of_its_oxygens_on_Si": 0.14, "share_of_its_oxygens_on_Hf": 0.57}}, "Si_O_Si_bridges": 41, "oxygens_on_one_Si": 15, "O_O_bonds": 0}, "structure_from_the_learned_potentials": {"cell_angstrom": [10.5, 10.5, 29.0], "elements": "Si O Si O O O O O O Si O O O O Si Si O Si O Si O O O O Si O Si Si O O Si O O Si Si Si O O O Si O Si O O O Si Si Si Si O O O O O O O O O O O Si Si O O Si O O Si O O O O Hf O O O O O O O O O O O Hf Hf Hf O Hf O O O O O Hf Hf O O Hf O Hf O O O Hf O O O O Hf Hf O O Hf O O O O Hf Hf O O Hf Hf O O Hf O O Hf O O O Hf Hf O O O Hf O Hf O Hf O Sm O O O Sm Sm O Ti O Ti O Sm Sm O O O O Sm O O O", "tags": "111010101100101011100001100001100000100110101101111001101110001000011100111121222112111212221112212122221211222122212111211211122111122112212222111111111111111111111", "positions_angstrom": [[7.516, 1.183, 12.55], [1.874, 2.482, 10.314], [1.688, 8.232, 11.387], [9.895, 1.526, 6.086], [7.091, 5.153, 12.354], [2.95, 8.216, 5.364], [10.408, 0.85, 10.113], [3.954, 6.67, 8.789], [9.668, 4.772, 12.03], [2.035, 2.397, 11.925], [7.539, 0.433, 5.318], [5.524, 9.154, 5.289], [4.67, 6.19, 12.502], [8.316, 4.594, 7.73], [9.154, 6.397, 16.085], [4.426, 3.384, 8.612], [5.146, 3.511, 12.684], [7.208, 4.745, 8.913], [3.482, 1.661, 12.192], [0.412, 2.685, 6.629], [1.203, 8.597, 7.275], [1.874, 0.763, 8.254], [1.94, 2.366, 6.213], [7.406, 6.247, 9.453], [10.404, 0.405, 11.658], [10.326, 4.081, 6.064], [7.068, 9.426, 5.759], [8.041, 10.284, 8.359], [0.317, 2.795, 8.258], [4.978, 8.733, 10.142], [5.636, 5.014, 13.048], [9.375, 7.399, 7.31], [2.1, 6.208, 6.858], [9.219, 7.242, 5.692], [4.06, 9.236, 6.019], [2.875, 1.327, 7.064], [0.722, 6.954, 11.932], [3.12, 4.274, 8.284], [8.546, 5.795, 5.367], [8.199, 4.115, 11.803], [8.1, 2.694, 12.572], [1.636, 7.568, 6.086], [4.482, 10.324, 16.448], [5.764, 4.244, 8.259], [7.885, 3.884, 10.19], [4.885, 2.305, 11.634], [8.265, 1.59, 6.195], [3.89, 8.289, 9.1], [3.698, 7.182, 13.418], [4.662, 2.903, 10.154], [7.687, 10.006, 9.863], [0.289, 7.352, 5.159], [3.415, 0.221, 6.02], [0.594, 9.435, 11.917], [2.395, 8.5, 9.922], [9.588, 9.929, 8.023], [2.928, 8.246, 12.441], [6.144, 1.256, 11.664], [1.292, 1.318, 16.231], [7.849, 1.303, 7.773], [10.303, 8.498, 8.073], [2.657, 5.803, 8.333], [1.419, 5.782, 9.342], [7.112, 9.356, 7.391], [8.732, 4.411, 6.186], [4.313, 8.902, 7.57], [8.168, 8.371, 5.158], [0.979, 1.697, 9.234], [9.844, 6.324, 17.668], [10.222, 8.021, 9.611], [4.19, 2.051, 7.709], [7.878, 3.098, 5.693], [4.352, 9.955, 18.525], [9.345, 1.795, 15.068], [2.504, 6.038, 18.19], [7.984, 7.876, 12.347], [0.774, 4.322, 23.841], [2.894, 0.963, 18.193], [4.276, 4.322, 23.841], [0.775, 9.571, 23.842], [9.527, 1.912, 21.832], [6.005, 8.536, 17.955], [4.207, 0.737, 20.252], [7.776, 9.57, 23.841], [6.462, 4.484, 16.332], [0.935, 5.25, 13.514], [6.073, 7.16, 19.569], [4.277, 9.57, 23.841], [4.047, 4.703, 18.356], [6.026, 9.888, 22.022], [6.024, 1.914, 21.832], [9.527, 9.887, 22.021], [7.645, 8.474, 19.901], [7.702, 10.161, 16.492], [0.779, 4.824, 18.502], [2.525, 8.42, 23.412], [4.272, 7.13, 23.779], [0.654, 3.524, 20.048], [9.527, 3.171, 23.414], [2.316, 3.512, 18.135], [4.276, 5.755, 22.311], [7.778, 4.321, 23.842], [7.778, 7.129, 23.782], [4.277, 1.88, 23.789], [9.32, 7.253, 19.655], [2.525, 4.639, 22.023], [2.522, 6.241, 14.04], [2.385, 8.897, 18.535], [9.527, 4.635, 22.019], [6.026, 3.17, 23.415], [9.527, 8.419, 23.413], [7.878, 0.767, 20.239], [0.776, 7.129, 23.786], [4.277, 0.508, 22.316], [2.52, 7.166, 21.828], [4.443, 8.427, 19.934], [0.777, 1.88, 23.787], [10.221, 6.469, 14.804], [6.12, 2.098, 19.81], [2.703, 7.361, 19.73], [2.528, 1.918, 21.834], [7.786, 6.006, 20.111], [9.442, 2.298, 19.627], [2.526, 3.172, 23.416], [0.851, 0.879, 20.041], [7.687, 3.225, 19.45], [2.507, 2.172, 19.769], [6.027, 4.638, 22.024], [6.027, 7.163, 21.83], [7.871, 10.006, 18.557], [0.708, 6.329, 20.061], [10.073, 3.402, 17.722], [4.283, 5.947, 20.124], [7.777, 0.505, 22.314], [0.775, 5.757, 22.312], [8.35, 5.003, 16.041], [5.825, 5.702, 17.927], [7.776, 1.879, 23.784], [0.777, 0.507, 22.315], [0.846, 3.972, 15.129], [7.778, 5.754, 22.312], [9.529, 7.163, 21.83], [6.026, 8.42, 23.412], [2.527, 9.891, 22.024], [3.476, 1.741, 16.272], [8.886, 0.261, 12.269], [4.617, 7.922, 14.489], [6.841, 2.541, 16.292], [9.514, 8.206, 13.476], [0.809, 10.369, 18.047], [1.956, 3.852, 12.551], [0.083, 2.671, 16.053], [4.408, 3.246, 19.689], [7.748, 1.21, 15.58], [9.334, 0.964, 18.123], [6.942, 8.122, 10.493], [10.032, 5.974, 10.073], [9.731, 8.913, 18.605], [4.553, 3.637, 16.742], [0.813, 1.462, 12.491], [6.07, 0.656, 18.47], [6.062, 8.766, 15.754], [5.778, 5.12, 14.645], [8.203, 7.664, 15.698], [7.011, 0.594, 13.99]]}, "structure_after_r2SCAN": {"cell_angstrom": [10.5, 10.5, 29.0], "elements": "Si O Si O O O O O O Si O O O O Si Si O Si O Si O O O O Si O Si Si O O Si O O Si Si Si O O O Si O Si O O O Si Si Si Si O O O O O O O O O O O Si Si O O Si O O Si O O O O Hf O O O O O O O O O O O Hf Hf Hf O Hf O O O O O Hf Hf O O Hf O Hf O O O Hf O O O O Hf Hf O O Hf O O O O Hf Hf O O Hf Hf O O Hf O O Hf O O O Hf Hf O O O Hf O Hf O Hf O Sm O O O Sm Sm O Ti O Ti O Sm Sm O O O O Sm O O O", "tags": "111010101100101011100001100001100000100110101101111001101110001000011100111121222112111212221112212122221211222122212111211211122111122112212222111111111111111111111", "positions_angstrom": [[7.452, 1.398, 12.62], [2.017, 2.307, 10.26], [1.268, 8.216, 10.934], [9.895, 1.526, 6.086], [7.158, 5.469, 12.058], [2.95, 8.216, 5.364], [10.301, 0.996, 10.072], [3.954, 6.67, 8.789], [9.671, 4.71, 11.798], [2.052, 2.393, 11.868], [7.539, 0.433, 5.318], [5.524, 9.154, 5.289], [4.78, 6.512, 12.075], [8.316, 4.594, 7.73], [9.342, 6.234, 15.729], [4.426, 3.384, 8.612], [5.19, 3.824, 12.571], [7.16, 4.78, 8.879], [3.54, 1.854, 12.372], [0.412, 2.685, 6.629], [1.203, 8.597, 7.275], [1.874, 0.763, 8.254], [1.94, 2.366, 6.213], [7.363, 6.282, 9.41], [10.307, 0.506, 11.6], [10.326, 4.081, 6.064], [7.068, 9.426, 5.759], [8.041, 10.284, 8.359], [0.317, 2.795, 8.258], [4.843, 8.85, 10.125], [5.69, 5.366, 12.788], [9.375, 7.399, 7.31], [2.1, 6.208, 6.858], [9.219, 7.242, 5.692], [4.06, 9.236, 6.019], [2.875, 1.327, 7.064], [0.406, 6.962, 11.751], [3.12, 4.274, 8.284], [8.546, 5.795, 5.367], [8.15, 4.21, 11.689], [7.912, 2.953, 12.659], [1.636, 7.568, 6.086], [4.716, 10.302, 15.892], [5.764, 4.244, 8.259], [7.805, 3.855, 10.114], [4.891, 2.498, 11.661], [8.265, 1.59, 6.195], [3.815, 8.313, 9.049], [3.557, 7.368, 12.929], [4.614, 2.974, 10.164], [7.721, 9.867, 9.857], [0.289, 7.352, 5.159], [3.415, 0.221, 6.02], [0.332, 9.475, 11.72], [2.282, 8.572, 9.627], [9.588, 9.929, 8.023], [2.566, 8.226, 11.995], [6.119, 1.432, 11.674], [1.467, 1.361, 15.566], [7.849, 1.303, 7.773], [10.303, 8.498, 8.073], [2.657, 5.803, 8.333], [1.461, 5.797, 9.379], [7.112, 9.356, 7.391], [8.732, 4.411, 6.186], [4.313, 8.902, 7.57], [8.168, 8.371, 5.158], [0.98, 1.685, 9.214], [10.044, 6.164, 17.247], [10.424, 8.029, 9.628], [4.19, 2.051, 7.709], [7.878, 3.098, 5.693], [4.596, 9.943, 17.916], [9.376, 1.878, 14.66], [2.736, 6.024, 17.594], [7.444, 8.433, 12.892], [1.034, 4.322, 23.234], [3.143, 0.962, 17.545], [4.535, 4.322, 23.234], [1.035, 9.571, 23.235], [9.787, 1.912, 21.225], [6.274, 8.544, 17.424], [4.463, 0.736, 19.634], [8.035, 9.57, 23.234], [6.702, 4.568, 15.862], [0.936, 5.37, 13.16], [6.313, 7.169, 19.001], [4.536, 9.57, 23.234], [4.27, 4.686, 17.732], [6.286, 9.888, 21.415], [6.284, 1.914, 21.225], [9.786, 9.887, 21.414], [7.898, 8.431, 19.39], [8.1, 9.93, 15.861], [1.048, 4.773, 17.989], [2.785, 8.42, 22.805], [4.532, 7.13, 23.172], [0.952, 3.505, 19.523], [9.786, 3.171, 22.807], [2.583, 3.487, 17.558], [4.536, 5.755, 21.704], [8.038, 4.321, 23.235], [8.038, 7.129, 23.175], [4.537, 1.88, 23.182], [9.567, 7.214, 19.112], [2.785, 4.639, 21.416], [2.643, 6.191, 13.568], [2.65, 8.882, 17.941], [9.786, 4.635, 21.412], [6.286, 3.17, 22.808], [9.786, 8.419, 22.806], [8.15, 0.709, 19.628], [1.036, 7.129, 23.179], [4.537, 0.508, 21.709], [2.78, 7.166, 21.221], [4.679, 8.416, 19.359], [1.036, 1.88, 23.18], [10.403, 6.598, 14.521], [6.431, 2.083, 19.173], [2.953, 7.347, 19.13], [2.787, 1.918, 21.227], [8.03, 5.986, 19.536], [9.707, 2.238, 19.044], [2.786, 3.172, 22.809], [1.07, 0.875, 19.383], [8.008, 3.236, 19.062], [2.796, 2.132, 19.147], [6.287, 4.638, 21.417], [6.286, 7.163, 21.223], [8.066, 9.854, 17.958], [0.986, 6.307, 19.507], [10.331, 3.319, 17.27], [4.516, 5.928, 19.513], [8.037, 0.505, 21.707], [1.035, 5.757, 21.705], [8.651, 4.803, 15.48], [6.112, 5.672, 17.416], [8.036, 1.879, 23.177], [1.037, 0.507, 21.708], [0.979, 4.13, 14.83], [8.038, 5.754, 21.705], [9.789, 7.163, 21.223], [6.286, 8.42, 22.805], [2.787, 9.891, 21.418], [3.725, 1.733, 15.498], [8.807, 0.514, 12.248], [4.328, 8.253, 13.976], [7.119, 2.646, 16.356], [9.398, 8.436, 13.544], [1.03, 10.339, 17.341], [1.896, 3.91, 12.256], [0.225, 2.708, 15.543], [4.709, 3.215, 19.018], [7.976, 1.268, 15.58], [9.399, 0.976, 17.413], [6.702, 8.089, 10.743], [9.906, 5.813, 9.784], [9.95, 8.851, 18.011], [4.766, 3.754, 16.021], [0.856, 1.433, 12.437], [6.361, 0.613, 17.846], [6.206, 8.699, 14.979], [5.959, 5.642, 14.344], [8.264, 7.411, 15.518], [6.903, 0.89, 14.043]]}, "notes_on_the_results": {"known_limit": "Where our DFT code holds a lanthanide's 4f shell in the core, it uses pslibrary's PAW files with an added f projector. That projector was set by agreement with VASP, so a repeat in VASP isn't wholly independent. "}, "run_times": ["melt and quench of 2 cells with the learned potential PET-MAD, 64 runs (165 atoms): 2,816 to 5,030 s each on 4 vCPUs (AMD EPYC, Intel Xeon).", "r²SCAN relaxation in our DFT code, 128 runs (165 atoms): 167 to 1,316 s each on 16 vCPUs (AMD EPYC, Intel Xeon).", "HSE06 single point in our DFT code, 4 runs (165 atoms): 504 to 948 s each on 16 vCPUs (AMD EPYC, Intel Xeon)."]}